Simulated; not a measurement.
{"formula": "Cu2MgSnSe4", "space_group": "I-4", "property": "point defect", "of": {"defect": "Cu vacancy", "site": ["Cu", "2c", 0, 0.5, 0.25]}, "method": {"name": "DD-RSH-CAM supercell at one k-point, with the atoms held where r²SCAN left them after a search in PBEsol, and corrected for its size", "program": "VASP 6.6.1, with our DFT code for the band gap and the permittivities, and pydefect 0.10.1 for the correction", "known_error": "This sort of defect wasn't checked systematically, but donors' levels deeper than 0.1 eV were 0.4 eV from measured ones on average, and anion vacancies' 0.2 eV."}, "notes": ["Those differ slightly, which adds to the error of any difference between the runs, and can by itself fail a check.", "A shallow level's depth isn't the hybrid's own, since the model takes its mass and permittivity from the study in r²SCAN.", "The remaining notes are on the crystal's structure and ground state.", "r²SCAN puts Cu's and Ag's filled d levels too high, so such a compound's gap is typically 0.6 to 1.1 eV too narrow, and can close."], "caution": "Some of these results are doubtful; see the notes after them.", "values": {"host_band_gap_eV": 1.35, "stable_charges": [0, -1], "transition_levels": [{"charges": "0/-1", "above_valence_band_eV": 0.05, "below_conduction_band_eV": 1.3, "kind": "shallow acceptor"}]}, "structure": {"cell": {"a": 5.754, "c": 11.597}, "sites": [["Cu", "2a", 0, 0, 0], ["Cu", "2c", 0, 0.5, 0.25], ["Mg", "2b", 0, 0, 0.5], ["Sn", "2d", 0, 0.5, 0.75], ["Se", "8g", 0.2267, 0.25, 0.1239]], "relaxed_in": "r²SCAN", "starting_structure": "a calculated one from the Open Quantum Materials Database"}, "ground_state": {"method": "r²SCAN", "program": "our DFT code", "energy_above_hull_meV_per_atom": 21, "magnetic_order": "none"}, "notes_on_the_results": {"notes": ["Charges from +1 to −1 were calculated, in a supercell of 48 atoms whose images lie 10.8 Å apart. There, at one mean-value k-point, away from Γ, VASP relaxed seven defect structures with PBEsol, and then, with r²SCAN, the best at each charge that the defect held. A relaxation stops, often at its first step in the second functional, once it is predicted to gain under 4 meV more in the first or 8 meV in the second, and that gain is counted. One that runs out of steps may have up to 50 meV left. The size correction (after Kumagai and Oba) uses a static permittivity of 12.0 to 12.1 by axis, from our DFT code's perturbation theory with r²SCAN. That functional gives this crystal a direct gap of only 0.27 eV, so the permittivity is a rough one, from a coarse k-mesh that avoids the points of high symmetry. Of two sites it is on the one that is lowest at a charge of −1, by 0.04 eV in PBEsol. Its other charges were started only there, and on another site its levels may differ.", "VASP then ran DD-RSH-CAM on two of the defect's structures and on the perfect cell, with the atoms held. Those are the states that were stable in r²SCAN or might become so, and the hybrid hasn't tested any other charge. The valence-band top is the perfect cell's highest level, moved by r²SCAN's step from its k-point to the true top, and the gap of 1.3 eV is DD-RSH-CAM's by our DFT code. These values leave out spin–orbit coupling, which narrows the ground state's gap by 0.03 eV. DD-RSH-CAM's share of exact exchange falls from 100% at short range to 9% at long range, which is the inverse of the crystal's electronic permittivity, and is half way between at 0.4 Å. In our tests DD-RSH-CAM gives Cu₂O its measured gap, but makes those of CuCl, CuBr and CuI 0.5 to 0.8 eV too wide.", "As the Fermi level rises through the gap, the defect's charge goes from 0 to −1. (0/−1) is shallow: no deeper state of its hole was found, and a hydrogen-like model with a calculated band mass of 0.52 free-electron masses binds it by roughly 0.049 eV. No positive state was found to be stable in the gap.", "Counting from the valence-band top, the study from r²SCAN's energies, in HSE06's gap of 1.0 eV, has (0/−1) shallow, about 0.049 eV from the valence-band top by a hydrogen-like model.", "At a charge of −1, its 4 nearest Se (at first 2.43 Å away) move about 0.05 Å inwards.", "In DD-RSH-CAM some of the charge is in a band at a charge of 0, so that state is left out.", "These further numbers aren't settled. A state at a charge of 0 isn't counted, since some of the charge is in a band. If it is counted, then by DD-RSH-CAM's own states, at 0 and −1, (0/−1) lies 0.06 eV above the valence-band top. The energy of so spread a hole depends on the cell. At its one k-point, the perfect crystal's highest filled level lies 0.23 eV below the valence-band top, and the hole gains up to 0.16 eV by exchange with itself."]}, "run_times": {"this_property": ["Our DFT code, r²SCAN DFPT permittivity and Born charges with their ground state (8 atoms, 200 k-points, 10×10×10 k-mesh for the density and further k-points of its own for the field's response): 2.2 min on 16 vCPUs (AMD EPYC).", "Our DFT code, RPA@r²SCAN dielectric matrix at one q-point with its ground state (8 atoms, 4 k-points, 801 empty bands, 150 eV screening cutoff): 15 s on 16 vCPUs (AMD EPYC).", "Our DFT code, DD-RSH-CAM single point (8 atoms, 75 k-points): 65 s on 16 vCPUs (AMD EPYC).", "Our DFT code, DD-RSH-CAM's screened stand-in single point with band energies (8 atoms, 75 k-points, bands at 1 k-point): 65 s on 16 vCPUs (AMD EPYC).", "Our DFT code, r²SCAN single point (8 atoms, 4×4×4 k-mesh): 11 s on 4 vCPUs (AMD EPYC).", "Our DFT code, HSE06 single point with band energies, 2 runs (8 atoms, 75 k-points): 57 s (bands at 1 k-point) and 78 s (bands at 3 k-points) on 16 vCPUs (AMD EPYC).", "Our DFT code, HSE06 single point (8 atoms, 75 k-points): 39 s on 16 vCPUs (AMD EPYC).", "Our DFT code, r²SCAN single point with band energies (8 atoms, 5×5×5 k-mesh, bands at 4 k-points): 13 s on 4 vCPUs (AMD EPYC).", "Our DFT code, r²SCAN DFPT permittivity and Born charges with their ground state (8 atoms, 4×4×4 k-mesh): 3.1 min on 16 vCPUs (AMD EPYC).", "Our DFT code, r²SCAN DFPT Γ-point phonons with their ground state (8 atoms, 4×4×4 k-mesh): 12 min on 16 vCPUs (AMD EPYC).", "pydefect, finite-size charge corrections, 7 runs: 2 to 4 s each on 4 vCPUs, summing to 18 s.", "Its runs, timed or not, include those on the perfect crystal, and the semilocal search for the defect's structures."]}}